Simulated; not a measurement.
{"formula": "SrYCuSeS2", "space_group": "Cmcm", "property": "spin–orbit splittings at the band edges", "method": {"name": "r²SCAN with spin–orbit coupling", "program": "dft", "known_error": "In our tests on 11 semiconductors with no atom heavier than tellurium, r²SCAN's split-off energies were typically 5% under the measured ones (in Carrier and Wei, arXiv:cond-mat/0403409), while its gaps are usually too narrow, and its spin splittings have had only one test against measurement (Sakano et al., arXiv:1205.3005)."}, "notes": ["The bands, and so the gap, were made self-consistent with spin–orbit coupling, with no atom moved.", "The crystal has an inversion, which with time reversal keeps every level twofold, so no band's spins are split.", "Coordinates of k are in the reciprocal axes of the conventional cell.", "The remaining notes are on the crystal's structure and ground state.", "r²SCAN puts Cu's and Ag's filled d levels too high, so such a compound's gap is typically 0.6 to 1.1 eV too narrow, and can close."], "structure": {"cell": {"a": 3.974, "b": 13.28, "c": 10.52}, "sites": [["Sr", "4c", 0, 0.2379, 0.25], ["Y", "4a", 0, 0, 0], ["Cu", "4c", 0, 0.5276, 0.25], ["Se", "4c", 0, 0.9156, 0.25], ["S", "8f", 0, 0.3689, 0.5734]], "relaxed_in": "r²SCAN", "starting_structure": "a calculated one from the Open Quantum Materials Database"}, "values": {"r²SCAN_gap_without_the_coupling_eV": 1.49, "r²SCAN_gap_with_the_coupling_eV": 1.47, "valence_top_at": "Γ", "conduction_bottom_at": "zone-boundary point k = (0, 1, 0)", "valence_spin_splitting_meV": 0, "valence_spin_splitting_coefficient_α_eV_Å": 0, "conduction_spin_splitting_meV": 0, "conduction_spin_splitting_coefficient_α_eV_Å": 0}, "ground_state": {"method": "r²SCAN", "program": "dft", "energy_above_hull_meV_per_atom": 16, "magnetic_order": "none"}, "notes_on_the_results": {"notes": ["Without the coupling, neither edge is a threefold level that lies clear of the other bands, so no split-off energy is given."]}, "run_times": {"this_property": ["r²SCAN+SOC single point with band energies (12 atoms, 48 k-points, with a search for the band edges over many further k-points): 20 s on 16 vCPUs (AMD EPYC)."]}}